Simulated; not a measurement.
{"formula": "Sr2Bi2O5", "space_group": "Pnma", "property": "shifts of the vibrations at Γ with pressure", "method": {"name": "harmonic modes at Γ, from force constants by perturbation theory in r²SCAN, in cells with 2% less and more volume, with the shape and atoms relaxed", "program": "The DFT code, with our own scripts for the modes and their slopes", "known_error": "In our tests on 14 insulators without moments, half of 62 measured slopes, all under 10 cm⁻¹ per GPa, were met within 0.4, and nine in ten within 1.1."}, "notes": ["A Grüneisen parameter is −d ln ν/d ln V, and a slope is that times the frequency over the bulk modulus, both at zero pressure and 0 K.", "Under 50 cm⁻¹ neither a Grüneisen parameter nor a slope counts as a value, since a small error in the forces can change them much.", "In our tests, two codes' Grüneisen parameters differed by up to 0.15 for lines above 170 cm⁻¹, and mostly by up to 0.4 for those from 90 to 150, and none under 90 was compared. For a line near 90 cm⁻¹ that pressure softens fast, they were −5.9 and −4.4.", "Polar modes are taken at their transverse frequencies.", "The vibrations are calculated without spin–orbit coupling, which can shift them with such heavy atoms."], "caution": "The crystal's structure or ground state is in some doubt; see the notes after the results.", "structure": {"cell": {"a": 14.389, "b": 6.184, "c": 7.671}, "sites": [["Sr", "4c", 0.0533, 0.25, 0.1233], ["Sr", "4c", 0.0661, 0.25, 0.6267], ["Bi", "4c", 0.3089, 0.25, 0.3691], ["Bi", "4c", 0.3162, 0.25, 0.8837], ["O", "4c", 0.2582, 0.25, 0.6283], ["O", "8d", 0.0863, 0.5102, 0.3674], ["O", "8d", 0.0928, 0.511, 0.8821]], "relaxed_in": "r²SCAN", "starting_structure": "a calculated one from the Materials Project"}, "values": {"highest_mode_slope_cm-1_per_GPa": 5.2, "highest_mode_gruneisen_parameter": 0.37, "least_gruneisen_parameter_of_modes_from_50_cm-1": -0.8, "modes": [{"frequency_cm-1": 31, "symmetry": "B3u", "allowed_in": "infrared", "gruneisen_parameter": null, "slope_cm-1_per_GPa": null, "kinetic_energy_and_motion": "Bi 72%, Sr 19%; shifts Bi₂O₅ groups"}, {"frequency_cm-1": 41, "symmetry": "Ag", "allowed_in": "Raman", "gruneisen_parameter": null, "slope_cm-1_per_GPa": null, "kinetic_energy_and_motion": "Bi 88%; shifts Bi₂O₅ groups"}, {"frequency_cm-1": 41, "symmetry": "B2g", "allowed_in": "Raman", "gruneisen_parameter": null, "slope_cm-1_per_GPa": null, "kinetic_energy_and_motion": "Bi 93%; shifts Bi₂O₅ groups"}, {"frequency_cm-1": 48, "symmetry": "B3g", "allowed_in": "Raman", "gruneisen_parameter": null, "slope_cm-1_per_GPa": null, "kinetic_energy_and_motion": "Bi 82%; shifts Bi₂O₅ groups"}, {"frequency_cm-1": 50, "symmetry": "Au", "allowed_in": "neither Raman nor infrared", "gruneisen_parameter": null, "slope_cm-1_per_GPa": null, "kinetic_energy_and_motion": "Bi 51%, Sr 38%; shifts Bi₂O₅ groups"}, {"frequency_cm-1": 50, "symmetry": "B1u", "allowed_in": "infrared", "gruneisen_parameter": null, "slope_cm-1_per_GPa": null, "kinetic_energy_and_motion": "Bi 65%, Sr 25%; shifts Bi₂O₅ groups"}, {"frequency_cm-1": 56, "symmetry": "B3u", "allowed_in": "infrared", "gruneisen_parameter": 0.1, "slope_cm-1_per_GPa": 0.1, "kinetic_energy_and_motion": "Bi 61%, Sr 29%; turns Bi₂O₅ groups"}, {"frequency_cm-1": 64, "symmetry": "B2g", "allowed_in": "Raman", "gruneisen_parameter": 0.1, "slope_cm-1_per_GPa": 0.2, "kinetic_energy_and_motion": "Bi 68%, Sr 23%; turns Bi₂O₅ groups"}, {"frequency_cm-1": 65, "symmetry": "B1u", "allowed_in": "infrared", "gruneisen_parameter": 1.6, "slope_cm-1_per_GPa": 2.3, "kinetic_energy_and_motion": "Bi 69%, Sr 22%; turns Bi₂O₅ groups"}, {"frequency_cm-1": 68, "symmetry": "Ag", "allowed_in": "Raman", "gruneisen_parameter": 0.9, "slope_cm-1_per_GPa": 1.3, "kinetic_energy_and_motion": "Bi 70%, Sr 21%; turns Bi₂O₅ groups"}, {"frequency_cm-1": 69, "symmetry": "Au", "allowed_in": "neither Raman nor infrared", "gruneisen_parameter": 0.2, "slope_cm-1_per_GPa": 0.3, "kinetic_energy_and_motion": "Bi 93%; turns Bi₂O₅ groups"}, {"frequency_cm-1": 69, "symmetry": "B1g", "allowed_in": "Raman", "gruneisen_parameter": 0.5, "slope_cm-1_per_GPa": 0.7, "kinetic_energy_and_motion": "Bi 91%; turns Bi₂O₅ groups"}, {"frequency_cm-1": 71, "symmetry": "B1g", "allowed_in": "Raman", "gruneisen_parameter": 1.9, "slope_cm-1_per_GPa": 2.8, "kinetic_energy_and_motion": "Bi 84%; shifts Bi₂O₅ groups"}, {"frequency_cm-1": 81, "symmetry": "Au", "allowed_in": "neither Raman nor infrared", "gruneisen_parameter": -0.8, "slope_cm-1_per_GPa": -1.4, "kinetic_energy_and_motion": "O 52%, Bi 26%, Sr 23%"}, {"frequency_cm-1": 82, "symmetry": "B3u", "allowed_in": "infrared", "gruneisen_parameter": 0.0, "slope_cm-1_per_GPa": 0.1, "kinetic_energy_and_motion": "Sr 59%, Bi 31%"}, {"frequency_cm-1": 87, "symmetry": "B2u", "allowed_in": "infrared", "gruneisen_parameter": 1.4, "slope_cm-1_per_GPa": 2.6, "kinetic_energy_and_motion": "Bi 83%; turns Bi₂O₅ groups"}, {"frequency_cm-1": 88, "symmetry": "B3g", "allowed_in": "Raman", "gruneisen_parameter": 1.5, "slope_cm-1_per_GPa": 2.8, "kinetic_energy_and_motion": "Bi 90%; turns Bi₂O₅ groups"}, {"frequency_cm-1": 89, "symmetry": "B1u", "allowed_in": "infrared", "gruneisen_parameter": 0.6, "slope_cm-1_per_GPa": 1.2, "kinetic_energy_and_motion": "Sr 57%, Bi 34%"}, {"frequency_cm-1": 90, "symmetry": "Ag", "allowed_in": "Raman", "gruneisen_parameter": 0.3, "slope_cm-1_per_GPa": 0.6, "kinetic_energy_and_motion": "Bi 82%; shifts Bi₂O₅ groups"}, {"frequency_cm-1": 91, "symmetry": "B2g", "allowed_in": "Raman", "gruneisen_parameter": 1.1, "slope_cm-1_per_GPa": 2.2, "kinetic_energy_and_motion": "Bi 88%; shifts Bi₂O₅ groups"}, {"frequency_cm-1": 104, "symmetry": "B2u", "allowed_in": "infrared", "gruneisen_parameter": 0.2, "slope_cm-1_per_GPa": 0.5, "kinetic_energy_and_motion": "O 43%, Sr 42%"}, {"frequency_cm-1": 112, "symmetry": "B2g", "allowed_in": "Raman", "gruneisen_parameter": 0.4, "slope_cm-1_per_GPa": 1.0, "kinetic_energy_and_motion": "Sr 86%"}, {"frequency_cm-1": 112, "symmetry": "B3g", "allowed_in": "Raman", "gruneisen_parameter": -0.6, "slope_cm-1_per_GPa": -1.5, "kinetic_energy_and_motion": "Sr 55%, O 39%"}, {"frequency_cm-1": 116, "symmetry": "Ag", "allowed_in": "Raman", "gruneisen_parameter": 0.6, "slope_cm-1_per_GPa": 1.5, "kinetic_energy_and_motion": "Sr 85%"}, {"frequency_cm-1": 123, "symmetry": "B2u", "allowed_in": "infrared", "gruneisen_parameter": 0.2, "slope_cm-1_per_GPa": 0.6, "kinetic_energy_and_motion": "Sr 66%, Bi 18%, O 16%"}, {"frequency_cm-1": 124, "symmetry": "B3u", "allowed_in": "infrared", "gruneisen_parameter": 1.1, "slope_cm-1_per_GPa": 2.8, "kinetic_energy_and_motion": "Sr 54%, Bi 43%"}, {"frequency_cm-1": 124, "symmetry": "B2g", "allowed_in": "Raman", "gruneisen_parameter": 1.3, "slope_cm-1_per_GPa": 3.4, "kinetic_energy_and_motion": "Sr 61%, Bi 37%"}, {"frequency_cm-1": 125, "symmetry": "Ag", "allowed_in": "Raman", "gruneisen_parameter": 2.4, "slope_cm-1_per_GPa": 6.5, "kinetic_energy_and_motion": "Sr 85%"}, {"frequency_cm-1": 126, "symmetry": "B1g", "allowed_in": "Raman", "gruneisen_parameter": 0.4, "slope_cm-1_per_GPa": 1.1, "kinetic_energy_and_motion": "Sr 85%"}, {"frequency_cm-1": 127, "symmetry": "Au", "allowed_in": "neither Raman nor infrared", "gruneisen_parameter": 0.6, "slope_cm-1_per_GPa": 1.6, "kinetic_energy_and_motion": "Sr 93%"}, {"frequency_cm-1": 128, "symmetry": "B1u", "allowed_in": "infrared", "gruneisen_parameter": 1.7, "slope_cm-1_per_GPa": 4.6, "kinetic_energy_and_motion": "Sr 84%, Bi 15%"}, {"frequency_cm-1": 131, "symmetry": "B1g", "allowed_in": "Raman", "gruneisen_parameter": 0.8, "slope_cm-1_per_GPa": 2.2, "kinetic_energy_and_motion": "O 59%, Sr 41%"}, {"frequency_cm-1": 132, "symmetry": "Ag", "allowed_in": "Raman", "gruneisen_parameter": 0.7, "slope_cm-1_per_GPa": 1.9, "kinetic_energy_and_motion": "Bi 66%, Sr 29%; bends Bi₂O₅ groups"}, {"frequency_cm-1": 133, "symmetry": "B1u", "allowed_in": "infrared", "gruneisen_parameter": 0.8, "slope_cm-1_per_GPa": 2.2, "kinetic_energy_and_motion": "Bi 85%; bends Bi₂O₅ groups"}, {"frequency_cm-1": 139, "symmetry": "B2g", "allowed_in": "Raman", "gruneisen_parameter": 1.3, "slope_cm-1_per_GPa": 3.8, "kinetic_energy_and_motion": "Sr 90%"}, {"frequency_cm-1": 141, "symmetry": "Ag", "allowed_in": "Raman", "gruneisen_parameter": 1.5, "slope_cm-1_per_GPa": 4.4, "kinetic_energy_and_motion": "Sr 63%, Bi 31%"}, {"frequency_cm-1": 145, "symmetry": "B3u", "allowed_in": "infrared", "gruneisen_parameter": 2.4, "slope_cm-1_per_GPa": 7.5, "kinetic_energy_and_motion": "Bi 55%, Sr 34%; bends Bi₂O₅ groups"}, {"frequency_cm-1": 146, "symmetry": "B3g", "allowed_in": "Raman", "gruneisen_parameter": 0.8, "slope_cm-1_per_GPa": 2.5, "kinetic_energy_and_motion": "O 57%, Sr 43%"}, {"frequency_cm-1": 148, "symmetry": "B2g", "allowed_in": "Raman", "gruneisen_parameter": 1.5, "slope_cm-1_per_GPa": 4.8, "kinetic_energy_and_motion": "Bi 58%, Sr 34%; bends Bi₂O₅ groups"}, {"frequency_cm-1": 150, "symmetry": "B2u", "allowed_in": "infrared", "gruneisen_parameter": 0.5, "slope_cm-1_per_GPa": 1.5, "kinetic_energy_and_motion": "O 59%, Sr 33%; bends Bi₂O₅ groups"}, {"frequency_cm-1": 158, "symmetry": "B3u", "allowed_in": "infrared", "gruneisen_parameter": 1.1, "slope_cm-1_per_GPa": 3.9, "kinetic_energy_and_motion": "Sr 70%, Bi 27%"}, {"frequency_cm-1": 166, "symmetry": "Au", "allowed_in": "neither Raman nor infrared", "gruneisen_parameter": 0.5, "slope_cm-1_per_GPa": 1.7, "kinetic_energy_and_motion": "O 75%; bends Bi₂O₅ groups"}, {"frequency_cm-1": 168, "symmetry": "B3g", "allowed_in": "Raman", "gruneisen_parameter": 1.8, "slope_cm-1_per_GPa": 6.4, "kinetic_energy_and_motion": "O 48%, Sr 47%"}, {"frequency_cm-1": 170, "symmetry": "B1u", "allowed_in": "infrared", "gruneisen_parameter": 0.69, "slope_cm-1_per_GPa": 2.5, "kinetic_energy_and_motion": "Sr 73%, Bi 25%"}, {"frequency_cm-1": 175, "symmetry": "B1g", "allowed_in": "Raman", "gruneisen_parameter": 1.62, "slope_cm-1_per_GPa": 6.1, "kinetic_energy_and_motion": "O 72%, Sr 22%; bends Bi₂O₅ groups"}, {"frequency_cm-1": 179, "symmetry": "Ag", "allowed_in": "Raman", "gruneisen_parameter": 0.96, "slope_cm-1_per_GPa": 3.7, "kinetic_energy_and_motion": "Sr 89%"}, {"frequency_cm-1": 179, "symmetry": "B2u", "allowed_in": "infrared", "gruneisen_parameter": 1.98, "slope_cm-1_per_GPa": 7.6, "kinetic_energy_and_motion": "O 86%; bends Bi₂O₅ groups"}, {"frequency_cm-1": 179, "symmetry": "Au", "allowed_in": "neither Raman nor infrared", "gruneisen_parameter": 2.2, "slope_cm-1_per_GPa": 8.5, "kinetic_energy_and_motion": "O 76%, Sr 22%"}, {"frequency_cm-1": 181, "symmetry": "B1u", "allowed_in": "infrared", "gruneisen_parameter": 0.85, "slope_cm-1_per_GPa": 3.3, "kinetic_energy_and_motion": "Sr 85%"}, {"frequency_cm-1": 183, "symmetry": "B2g", "allowed_in": "Raman", "gruneisen_parameter": 0.96, "slope_cm-1_per_GPa": 3.8, "kinetic_energy_and_motion": "Sr 90%"}, {"frequency_cm-1": 184, "symmetry": "B3u", "allowed_in": "infrared", "gruneisen_parameter": 0.9, "slope_cm-1_per_GPa": 3.6, "kinetic_energy_and_motion": "Sr 89%"}, {"frequency_cm-1": 190, "symmetry": "B3g", "allowed_in": "Raman", "gruneisen_parameter": 1.09, "slope_cm-1_per_GPa": 4.5, "kinetic_energy_and_motion": "O 53%, Sr 45%"}, {"frequency_cm-1": 195, "symmetry": "B1g", "allowed_in": "Raman", "gruneisen_parameter": 1.25, "slope_cm-1_per_GPa": 5.3, "kinetic_energy_and_motion": "O 54%, Sr 43%"}, {"frequency_cm-1": 205, "symmetry": "B2u", "allowed_in": "infrared", "gruneisen_parameter": 1.23, "slope_cm-1_per_GPa": 5.5, "kinetic_energy_and_motion": "O 86%"}, {"frequency_cm-1": 205, "symmetry": "Au", "allowed_in": "neither Raman nor infrared", "gruneisen_parameter": 1.2, "slope_cm-1_per_GPa": 5.3, "kinetic_energy_and_motion": "O 88%; bends Bi₂O₅ groups"}, {"frequency_cm-1": 220, "symmetry": "B1g", "allowed_in": "Raman", "gruneisen_parameter": 1.01, "slope_cm-1_per_GPa": 4.8, "kinetic_energy_and_motion": "O 96%; turns Bi₂O₅ groups"}, {"frequency_cm-1": 221, "symmetry": "B3g", "allowed_in": "Raman", "gruneisen_parameter": 1.05, "slope_cm-1_per_GPa": 5.0, "kinetic_energy_and_motion": "O 97%; turns Bi₂O₅ groups"}, {"frequency_cm-1": 224, "symmetry": "B2u", "allowed_in": "infrared", "gruneisen_parameter": 1.12, "slope_cm-1_per_GPa": 5.4, "kinetic_energy_and_motion": "O 100%; bends Bi₂O₅ groups"}, {"frequency_cm-1": 225, "symmetry": "Au", "allowed_in": "neither Raman nor infrared", "gruneisen_parameter": 1.13, "slope_cm-1_per_GPa": 5.5, "kinetic_energy_and_motion": "O 100%; bends Bi₂O₅ groups"}, {"frequency_cm-1": 251, "symmetry": "B1g", "allowed_in": "Raman", "gruneisen_parameter": 0.96, "slope_cm-1_per_GPa": 5.2, "kinetic_energy_and_motion": "O 100%; bends Bi₂O₅ groups"}, {"frequency_cm-1": 251, "symmetry": "B3g", "allowed_in": "Raman", "gruneisen_parameter": 0.94, "slope_cm-1_per_GPa": 5.1, "kinetic_energy_and_motion": "O 100%; bends Bi₂O₅ groups"}, {"frequency_cm-1": 251, "symmetry": "B3u", "allowed_in": "infrared", "gruneisen_parameter": 1.05, "slope_cm-1_per_GPa": 5.7, "kinetic_energy_and_motion": "O 83%, Sr 16%; bends Bi₂O₅ groups"}, {"frequency_cm-1": 253, "symmetry": "B1u", "allowed_in": "infrared", "gruneisen_parameter": 1.08, "slope_cm-1_per_GPa": 5.9, "kinetic_energy_and_motion": "O 83%, Sr 15%; bends Bi₂O₅ groups"}, {"frequency_cm-1": 256, "symmetry": "Ag", "allowed_in": "Raman", "gruneisen_parameter": 0.99, "slope_cm-1_per_GPa": 5.5, "kinetic_energy_and_motion": "O 90%; bends Bi₂O₅ groups"}, {"frequency_cm-1": 256, "symmetry": "B2g", "allowed_in": "Raman", "gruneisen_parameter": 0.95, "slope_cm-1_per_GPa": 5.2, "kinetic_energy_and_motion": "O 91%; bends Bi₂O₅ groups"}, {"frequency_cm-1": 269, "symmetry": "Au", "allowed_in": "neither Raman nor infrared", "gruneisen_parameter": 0.81, "slope_cm-1_per_GPa": 4.7, "kinetic_energy_and_motion": "O 98%; bends Bi₂O₅ groups"}, {"frequency_cm-1": 270, "symmetry": "B1u", "allowed_in": "infrared", "gruneisen_parameter": 0.91, "slope_cm-1_per_GPa": 5.3, "kinetic_energy_and_motion": "O 85%"}, {"frequency_cm-1": 273, "symmetry": "B1g", "allowed_in": "Raman", "gruneisen_parameter": 0.75, "slope_cm-1_per_GPa": 4.4, "kinetic_energy_and_motion": "O 98%; bends Bi₂O₅ groups"}, {"frequency_cm-1": 274, "symmetry": "Ag", "allowed_in": "Raman", "gruneisen_parameter": 0.87, "slope_cm-1_per_GPa": 5.2, "kinetic_energy_and_motion": "O 88%; bends Bi₂O₅ groups"}, {"frequency_cm-1": 277, "symmetry": "B2u", "allowed_in": "infrared", "gruneisen_parameter": 0.85, "slope_cm-1_per_GPa": 5.1, "kinetic_energy_and_motion": "O 99%; bends Bi₂O₅ groups"}, {"frequency_cm-1": 279, "symmetry": "B3g", "allowed_in": "Raman", "gruneisen_parameter": 0.8, "slope_cm-1_per_GPa": 4.8, "kinetic_energy_and_motion": "O 99%; bends Bi₂O₅ groups"}, {"frequency_cm-1": 290, "symmetry": "B3u", "allowed_in": "infrared", "gruneisen_parameter": 0.65, "slope_cm-1_per_GPa": 4.1, "kinetic_energy_and_motion": "O 85%; bends Bi₂O₅ groups"}, {"frequency_cm-1": 301, "symmetry": "B2g", "allowed_in": "Raman", "gruneisen_parameter": 0.68, "slope_cm-1_per_GPa": 4.4, "kinetic_energy_and_motion": "O 91%; bends Bi₂O₅ groups"}, {"frequency_cm-1": 311, "symmetry": "B1u", "allowed_in": "infrared", "gruneisen_parameter": 0.79, "slope_cm-1_per_GPa": 5.3, "kinetic_energy_and_motion": "O 96%; bends Bi₂O₅ groups"}, {"frequency_cm-1": 315, "symmetry": "Ag", "allowed_in": "Raman", "gruneisen_parameter": 0.74, "slope_cm-1_per_GPa": 5.0, "kinetic_energy_and_motion": "O 95%; bends Bi₂O₅ groups"}, {"frequency_cm-1": 323, "symmetry": "B3u", "allowed_in": "infrared", "gruneisen_parameter": 0.68, "slope_cm-1_per_GPa": 4.7, "kinetic_energy_and_motion": "O 93%; bends Bi₂O₅ groups"}, {"frequency_cm-1": 329, "symmetry": "B2g", "allowed_in": "Raman", "gruneisen_parameter": 0.74, "slope_cm-1_per_GPa": 5.3, "kinetic_energy_and_motion": "O 99%; bends Bi₂O₅ groups"}, {"frequency_cm-1": 330, "symmetry": "Ag", "allowed_in": "Raman", "gruneisen_parameter": 0.44, "slope_cm-1_per_GPa": 3.2, "kinetic_energy_and_motion": "O 96%; bends Bi₂O₅ groups"}, {"frequency_cm-1": 346, "symmetry": "B3u", "allowed_in": "infrared", "gruneisen_parameter": 0.74, "slope_cm-1_per_GPa": 5.6, "kinetic_energy_and_motion": "O 96%; bends Bi₂O₅ groups"}, {"frequency_cm-1": 352, "symmetry": "B2g", "allowed_in": "Raman", "gruneisen_parameter": 0.97, "slope_cm-1_per_GPa": 7.4, "kinetic_energy_and_motion": "O 92%; bends Bi₂O₅ groups"}, {"frequency_cm-1": 362, "symmetry": "B3u", "allowed_in": "infrared", "gruneisen_parameter": 0.52, "slope_cm-1_per_GPa": 4.1, "kinetic_energy_and_motion": "O 96%; bends Bi₂O₅ groups"}, {"frequency_cm-1": 368, "symmetry": "B2g", "allowed_in": "Raman", "gruneisen_parameter": 0.55, "slope_cm-1_per_GPa": 4.3, "kinetic_energy_and_motion": "O 97%; bends Bi₂O₅ groups"}, {"frequency_cm-1": 372, "symmetry": "B1u", "allowed_in": "infrared", "gruneisen_parameter": 0.65, "slope_cm-1_per_GPa": 5.2, "kinetic_energy_and_motion": "O 97%; bends Bi₂O₅ groups"}, {"frequency_cm-1": 379, "symmetry": "Ag", "allowed_in": "Raman", "gruneisen_parameter": 0.73, "slope_cm-1_per_GPa": 6.0, "kinetic_energy_and_motion": "O 98%; bends Bi₂O₅ groups"}, {"frequency_cm-1": 393, "symmetry": "B1u", "allowed_in": "infrared", "gruneisen_parameter": 0.55, "slope_cm-1_per_GPa": 4.7, "kinetic_energy_and_motion": "O 94%; bends Bi₂O₅ groups"}, {"frequency_cm-1": 522, "symmetry": "B2u", "allowed_in": "infrared", "gruneisen_parameter": 0.4, "slope_cm-1_per_GPa": 4.5, "kinetic_energy_and_motion": "O 93%; stretches Bi–O antisymmetrically"}, {"frequency_cm-1": 525, "symmetry": "B1u", "allowed_in": "infrared", "gruneisen_parameter": 0.41, "slope_cm-1_per_GPa": 4.6, "kinetic_energy_and_motion": "O 94%; stretches Bi–O antisymmetrically"}, {"frequency_cm-1": 525, "symmetry": "Ag", "allowed_in": "Raman", "gruneisen_parameter": 0.41, "slope_cm-1_per_GPa": 4.7, "kinetic_energy_and_motion": "O 94%; stretches Bi–O antisymmetrically"}, {"frequency_cm-1": 528, "symmetry": "Au", "allowed_in": "neither Raman nor infrared", "gruneisen_parameter": 0.43, "slope_cm-1_per_GPa": 4.9, "kinetic_energy_and_motion": "O 92%; stretches Bi–O antisymmetrically"}, {"frequency_cm-1": 534, "symmetry": "B2g", "allowed_in": "Raman", "gruneisen_parameter": 0.41, "slope_cm-1_per_GPa": 4.7, "kinetic_energy_and_motion": "O 95%; stretches Bi–O"}, {"frequency_cm-1": 535, "symmetry": "B3u", "allowed_in": "infrared", "gruneisen_parameter": 0.4, "slope_cm-1_per_GPa": 4.7, "kinetic_energy_and_motion": "O 95%; stretches Bi–O"}, {"frequency_cm-1": 544, "symmetry": "B1g", "allowed_in": "Raman", "gruneisen_parameter": 0.39, "slope_cm-1_per_GPa": 4.6, "kinetic_energy_and_motion": "O 94%; stretches Bi–O antisymmetrically"}, {"frequency_cm-1": 545, "symmetry": "Au", "allowed_in": "neither Raman nor infrared", "gruneisen_parameter": 0.38, "slope_cm-1_per_GPa": 4.5, "kinetic_energy_and_motion": "O 94%; stretches Bi–O antisymmetrically"}, {"frequency_cm-1": 550, "symmetry": "B3g", "allowed_in": "Raman", "gruneisen_parameter": 0.43, "slope_cm-1_per_GPa": 5.1, "kinetic_energy_and_motion": "O 93%; stretches Bi–O antisymmetrically"}, {"frequency_cm-1": 551, "symmetry": "B2u", "allowed_in": "infrared", "gruneisen_parameter": 0.42, "slope_cm-1_per_GPa": 5.0, "kinetic_energy_and_motion": "O 93%; stretches Bi–O antisymmetrically"}, {"frequency_cm-1": 551, "symmetry": "B3g", "allowed_in": "Raman", "gruneisen_parameter": 0.33, "slope_cm-1_per_GPa": 3.9, "kinetic_energy_and_motion": "O 94%; stretches Bi–O antisymmetrically"}, {"frequency_cm-1": 557, "symmetry": "B1g", "allowed_in": "Raman", "gruneisen_parameter": 0.37, "slope_cm-1_per_GPa": 4.5, "kinetic_energy_and_motion": "O 93%; stretches Bi–O antisymmetrically"}, {"frequency_cm-1": 616, "symmetry": "Ag", "allowed_in": "Raman", "gruneisen_parameter": 0.26, "slope_cm-1_per_GPa": 3.4, "kinetic_energy_and_motion": "O 96%; stretches Bi–O"}, {"frequency_cm-1": 617, "symmetry": "B1u", "allowed_in": "infrared", "gruneisen_parameter": 0.26, "slope_cm-1_per_GPa": 3.4, "kinetic_energy_and_motion": "O 96%; stretches Bi–O"}, {"frequency_cm-1": 623, "symmetry": "B3u", "allowed_in": "infrared", "gruneisen_parameter": 0.37, "slope_cm-1_per_GPa": 4.9, "kinetic_energy_and_motion": "O 96%; stretches Bi–O symmetrically"}, {"frequency_cm-1": 633, "symmetry": "B2g", "allowed_in": "Raman", "gruneisen_parameter": 0.22, "slope_cm-1_per_GPa": 3.0, "kinetic_energy_and_motion": "O 96%; stretches Bi–O"}, {"frequency_cm-1": 634, "symmetry": "B3u", "allowed_in": "infrared", "gruneisen_parameter": 0.21, "slope_cm-1_per_GPa": 2.9, "kinetic_energy_and_motion": "O 96%; stretches Bi–O"}, {"frequency_cm-1": 652, "symmetry": "Ag", "allowed_in": "Raman", "gruneisen_parameter": 0.28, "slope_cm-1_per_GPa": 4.0, "kinetic_energy_and_motion": "O 95%; stretches Bi–O symmetrically"}, {"frequency_cm-1": 655, "symmetry": "B1u", "allowed_in": "infrared", "gruneisen_parameter": 0.28, "slope_cm-1_per_GPa": 4.0, "kinetic_energy_and_motion": "O 95%; stretches Bi–O symmetrically"}, {"frequency_cm-1": 665, "symmetry": "B2g", "allowed_in": "Raman", "gruneisen_parameter": 0.37, "slope_cm-1_per_GPa": 5.2, "kinetic_energy_and_motion": "O 95%; stretches Bi–O symmetrically"}], "bulk_modulus_GPa": 46, "percent_change_of_axes_for_1_percent_of_volume": {"a": 0.59, "b": 0.12, "c": 0.29}}, "ground_state": {"method": "r²SCAN", "program": "dft", "energy_above_hull_meV_per_atom": 0, "magnetic_order": "none"}, "notes_on_the_results": {"notes": ["A separate calculation of its harmonic spectrum, by frozen waves, found no imaginary mode at its own wavevectors.", "The remaining notes are on the crystal's structure and ground state.", "Learned potentials relaxed some other structures of this formula and put them higher, and DFT didn't calculate them, so one may still be lower.", "Without spin–orbit coupling, a wide gap in r²SCAN of an oxide of Bi is typically within about 10% of the measured edge of absorption."]}, "run_times": {"this_property": ["r²SCAN relaxation in a fixed cell, 6 runs (36 atoms, 60 k-points): from 34 s (3 steps) to 65 s (5 steps) on 16 vCPUs (AMD EPYC), summing to 5.1 min.", "r²SCAN DFPT Γ-point phonons with their ground state, 3 runs (36 atoms, 24 k-points): 3.1 to 6.9 min each on 16 vCPUs (AMD EPYC), summing to 14 min.", "Together these used 5.1 vCPU-hours."]}}